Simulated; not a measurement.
{"material": "Mg₃La on Si(111)", "family": "metallic compounds on silicon and germanium", "design": {"semiconductor": "Si", "face": "(111)", "contact": "Mg3La"}, "name": "Mg₃La on Si(111)", "semiconductor": "Si", "semiconductor_face": "(111)", "contact": "Mg3La", "contact_structure": "relaxed from COD 1539226", "contact_space_group": "Fm-3m", "spin": "none, so any magnetic order is left out", "terminating_element": null, "segregated_element": null, "method": "Periodic cells of alternating semiconductor and contact, each with two interfaces and its own orientation of the contact, which takes the strain. The learned potential PET-MAD chose each cell's endings and arrangement. Our DFT code then relaxed all but the semiconductor's middle in r²SCAN (PAW, 480 eV). A barrier joins r²SCAN's Fermi level to the bulk's HSE06 band edges through the electrostatic potential in that middle, with spin–orbit coupling in the valence edge. It and the interface energy are means of the cell's two interfaces. The interface energy is against the bulk semiconductor and the strained contact, whose strain energy is the learned potential's, at the chemical potentials given, which are in the middle of any range that is left free, and against the pure element for any added atoms. That with no reservoir has each cell at the potentials that favour it least, of those that the two crystals allow. A relaxation has settled once its forces are under 0.12 eV/Å and the next step promises under 0.03 eV, or once they are under 0.35 eV/Å and two steps have gained under 0.03 eV.", "check_against_measurements": {"summary": "This method failed its comparison with measurements on such contacts. Against published barriers of 12 compound contacts on Si and Ge, half of them sputtered nitrides and most with one reading, it was 0.30 eV off (root mean square). The difference between two contacts was 0.36 eV off, which is worse than the 0.26 eV of predicting none, and had the right sign in only 7 of 18 pairs that differ by 0.2 eV or more. Three of the nitrides, including the worst miss, had an amorphous layer at the interface, which the calculation lacks, but it fails without them too. SiGe and interface energies are unchecked. So these values are this method's, and aren't known to be a real contact's.", "properties": {}}, "notes": ["every interface is clean and at 0 K; the search lets the outer 3 to 4 Å of each crystal mix, which for a reactive metal can take up most or all of the contact, as that may be only 11 Å thick", "the search is short and can miss the lowest arrangement, and the barriers have no image lowering or band bending", "the k-mesh is shifted to leave out the zone's centre, so states at a band's very edge aren't sampled; a negative barrier means that the Fermi level lies in the band, and its size is rough", "VASP supplied the band edges' small steps from the k-mesh to the true extrema, and the spin–orbit shift"], "electron_barrier_eV": 0.26, "hole_barrier_eV": 0.86, "hse06_band_gap_eV": 1.12, "interface_energy_J_per_m2": 0.18, "interface_energy_with_no_reservoir_J_per_m2": 0.31, "values_are": "means over the cells", "cells_without_a_result": 0, "barrier_standard_error_eV": 0.1, "barrier_standard_error_is": "from the 0.14 eV by which such a contact's cells usually scatter", "chemical_potentials_against_the_elements_eV": {"Si": 0.0, "Mg": -0.1, "La": -0.31}, "cells": [{"contact_face": "(111)", "contact_strains_percent": [-4.1, -4.1], "area_angstrom2": 89.7, "formula": "La18Mg35Si113", "electron_barrier_eV": 0.26, "hole_barrier_eV": 0.86, "interface_energy_J_per_m2": 0.11, "k_mesh": [4, 4, 1], "largest_force_eV_per_angstrom": 0.092, "relaxation_settled": true, "thickest_mixed_layer_angstrom": 1.0, "contact_atoms": 53, "contact_atoms_over_3.6_angstrom_from_the_semiconductors": 37, "structure_from_the_learned_potential": {"lattice_angstrom": [[-1.923, 9.993, 0.0], [-7.693, -6.662, 0.0], [2.065, 4.694, 41.515]], "species": ["Mg", "Mg", "Mg", "Mg", "Mg", "Mg", "Mg", "Mg", "Mg", "La", "La", "La", "La", "La", "Mg", "Mg", "Si", "Si", "Si", "Si", "Si", "Si", "Si", "Si", "Si", "Si", "Si", "Si", "Si", "Si", "Si", "Si", "Si", "Si", "Si", "Si", "Si", "Si", "Si", "Si", "Si", "Si", "Si", "Si", "Si", "Si", "Si", "Si", "Si", "Si", "Si", "Si", "Si", "Si", "Si", "Si", "Si", "Si", "Si", "Si", "Si", "Si", "Si", "Si", "Si", "Si", "Si", "Si", "Si", "Si", "Si", "Si", "Si", "Si", "Si", "Si", "Si", "Si", "Si", "Si", "Si", "Si", "Si", "Si", "Si", "Si", "Si", "Si", "Si", "Si", "Si", "Si", "Si", "Si", "Si", "Si", "Si", "Si", "Si", "Si", "Si", "Si", "Si", "Si", "Si", "Si", "Si", "Si", "Si", "Si", "Si", "Si", "Si", "Si", "Si", "Si", "Si", "Si", "Si", "Si", "Si", "Si", "Si", "Si", "Si", "Si", "Si", "Si", "La", "La", "La", "La", "La", "Si", "Mg", "Mg", "Mg", "Mg", "Mg", "Mg", "Mg", "Mg", "Mg", "Mg", "Mg", "Mg", "La", "La", "La", "La", "Mg", "Mg", "Mg", "Mg", "Mg", "Mg", "Mg", "Mg", "Mg", "Mg", "Mg", "Mg", "La", "La", "La", "La"], "cartesian_positions_angstrom": [[-5.169, -3.318, -17.358], [-1.513, -0.009, -17.059], [-5.954, 1.524, -16.732], [-5.166, 4.522, -16.537], [-1.376, 7.84, -16.313], [-2.258, 4.863, -16.095], [-0.295, 2.707, -16.311], [-4.26, -0.886, -16.074], [-3.126, 1.871, -15.322], [-0.199, 0.137, -13.762], [-7.545, -0.171, -13.767], [-3.883, 6.785, -13.808], [-5.72, -3.308, -13.808], [-5.697, 3.188, -13.67], [-1.728, 3.519, -13.354], [-3.916, -0.103, -13.246], [-7.72, 2.207, -11.562], [-5.75, 5.54, -11.543], [-1.95, -1.093, -11.473], [-1.911, 5.563, -11.501], [-7.688, -4.402, -11.494], [-3.799, 2.202, -11.446], [-5.739, -1.12, -11.433], [-3.846, 6.66, -10.632], [-0.002, 0.015, -10.625], [-7.687, 0.011, -10.615], [-5.778, 3.319, -10.618], [-5.738, -3.35, -10.609], [-1.906, 3.351, -10.536], [-3.832, 0.004, -10.486], [-1.918, 9.993, -8.267], [-3.841, 6.664, -8.27], [-7.689, 0.004, -8.26], [-5.767, 3.332, -8.263], [-5.761, -3.338, -8.255], [-1.917, 3.34, -8.205], [-3.839, 0.001, -8.171], [-1.921, 7.772, -7.475], [-7.691, 4.438, -7.47], [-3.85, 4.448, -7.466], [-7.677, -2.214, -7.465], [-3.84, -2.235, -7.459], [-5.774, 1.118, -7.46], [-1.905, 1.114, -7.452], [-7.693, -2.221, -5.104], [-1.923, 7.773, -5.104], [-5.77, 1.11, -5.104], [-7.693, 4.442, -5.104], [-1.923, 1.11, -5.104], [-3.846, 4.442, -5.104], [-3.846, -2.221, -5.104], [-5.77, -1.11, -4.318], [-7.693, 2.221, -4.318], [-3.846, 2.221, -4.318], [-5.77, 5.552, -4.318], [-7.693, -4.442, -4.318], [-1.923, 5.552, -4.318], [-1.923, -1.11, -4.318], [-5.77, -1.11, -1.963], [-7.693, 2.221, -1.963], [-3.846, 2.221, -1.963], [-5.77, 5.552, -1.963], [-7.693, -4.442, -1.963], [-1.923, 5.552, -1.963], [-1.923, -1.11, -1.963], [-3.846, 0.0, -1.178], [-5.77, 3.331, -1.178], [-1.923, 3.331, -1.178], [-3.846, 6.662, -1.178], [-5.77, -3.331, -1.178], [-7.693, 0.0, -1.178], [-1.923, 9.993, -1.178], [-3.846, 0.0, 1.178], [-5.77, 3.331, 1.178], [-1.923, 3.331, 1.178], [-3.846, 6.662, 1.178], [-5.77, -3.331, 1.178], [-7.693, 0.0, 1.178], [-1.923, 9.993, 1.178], [-1.923, 1.11, 1.963], [-3.846, 4.442, 1.963], [-7.693, -2.221, 1.963], [-1.923, 7.773, 1.963], [-3.846, -2.221, 1.963], [-5.77, 1.11, 1.963], [-7.693, 4.442, 1.963], [-1.923, 1.11, 4.318], [-3.846, 4.442, 4.318], [-7.693, -2.221, 4.318], [-1.923, 7.773, 4.318], [-3.846, -2.221, 4.318], [-5.77, 1.11, 4.318], [-7.693, 4.442, 4.318], [-7.693, -4.442, 5.104], [-1.923, 5.552, 5.104], [-5.77, -1.11, 5.104], [-7.693, 2.221, 5.104], [-1.923, -1.11, 5.104], [-3.846, 2.221, 5.104], [-5.77, 5.552, 5.104], [-1.91, 5.517, 7.442], [-7.7, 2.236, 7.456], [-1.918, -1.089, 7.457], [-5.774, -1.116, 7.469], [-5.821, 5.545, 7.468], [-7.693, -4.432, 7.475], [-3.844, 2.22, 7.478], [-3.851, 6.645, 8.089], [-7.703, 0.015, 8.192], [-3.855, -0.005, 8.248], [-5.774, 3.32, 8.251], [-9.608, 3.349, 8.257], [-1.918, 3.311, 8.289], [-5.803, -3.312, 8.32], [-3.83, 6.591, 10.386], [-7.778, 0.074, 10.531], [-3.837, -0.082, 10.618], [-9.602, 3.342, 10.628], [-5.772, 3.327, 10.623], [-1.948, 3.306, 10.675], [-5.802, -3.29, 10.727], [-5.802, 1.051, 11.317], [-2.066, 7.746, 11.344], [-3.692, -2.359, 11.384], [-3.864, 4.504, 11.406], [-1.933, 1.029, 11.442], [-7.81, -2.048, 11.488], [-7.661, 4.454, 11.495], [-3.894, 2.287, 13.275], [-7.9, 1.99, 13.335], [-7.729, -4.334, 13.388], [-5.352, -1.246, 13.386], [-3.668, 6.512, 13.728], [-8.327, -1.206, 13.883], [-1.357, -0.472, 15.28], [-6.823, 5.657, 15.347], [-2.166, 4.085, 15.606], [-5.946, 0.906, 15.69], [-6.972, -1.993, 16.358], [-8.947, 0.291, 16.554], [-5.015, 3.632, 16.695], [-4.016, -1.434, 16.697], [-7.922, 3.064, 16.913], [-7.936, -4.708, 16.942], [-3.135, 1.419, 16.904], [-4.046, 6.319, 17.336], [-5.124, -4.091, 18.629], [-1.215, -0.799, 18.638], [-6.016, 0.733, 18.748], [-2.062, 4.137, 18.822], [-8.949, 0.312, 19.924], [-5.061, 3.646, 20.017], [-7.898, -4.767, 20.164], [-4.036, -1.43, 20.187], [-7.002, -1.952, 21.11], [-3.12, 1.443, 20.936], [-7.897, 3.016, 20.872], [-4.036, 6.33, 21.024], [-5.01, -4.136, 21.833], [-1.333, -0.772, 21.847], [-5.842, 0.742, 21.982], [-2.152, 4.08, 22.229], [-5.249, 3.59, 23.373], [-8.862, 0.471, 23.066], [-4.049, -1.557, 23.525], [-7.705, -4.916, 23.356]]}, "structure_relaxed_in_r2scan": {"lattice_angstrom": [[-1.923, 9.993, 0.0], [-7.693, -6.662, 0.0], [2.178, 4.571, 41.515]], "species": ["Mg", "Mg", "Mg", "Mg", "Mg", "Mg", "Mg", "Mg", "Mg", "La", "La", "La", "La", "La", "Mg", "Mg", "Si", "Si", "Si", "Si", "Si", "Si", "Si", "Si", "Si", "Si", "Si", "Si", "Si", "Si", "Si", "Si", "Si", "Si", "Si", "Si", "Si", "Si", "Si", "Si", "Si", "Si", "Si", "Si", "Si", "Si", "Si", "Si", "Si", "Si", "Si", "Si", "Si", "Si", "Si", "Si", "Si", "Si", "Si", "Si", "Si", "Si", "Si", "Si", "Si", "Si", "Si", "Si", "Si", "Si", "Si", "Si", "Si", "Si", "Si", "Si", "Si", "Si", "Si", "Si", "Si", "Si", "Si", "Si", "Si", "Si", "Si", "Si", "Si", "Si", "Si", "Si", "Si", "Si", "Si", "Si", "Si", "Si", "Si", "Si", "Si", "Si", "Si", "Si", "Si", "Si", "Si", "Si", "Si", "Si", "Si", "Si", "Si", "Si", "Si", "Si", "Si", "Si", "Si", "Si", "Si", "Si", "Si", "Si", "Si", "Si", "Si", "Si", "La", "La", "La", "La", "La", "Si", "Mg", "Mg", "Mg", "Mg", "Mg", "Mg", "Mg", "Mg", "Mg", "Mg", "Mg", "Mg", "La", "La", "La", "La", "Mg", "Mg", "Mg", "Mg", "Mg", "Mg", "Mg", "Mg", "Mg", "Mg", "Mg", "Mg", "La", "La", "La", "La"], "cartesian_positions_angstrom": [[-5.297, -3.235, -17.218], [-1.556, 0.118, -16.97], [-6.153, 1.643, -16.695], [-5.289, 4.616, -16.478], [-1.46, 7.882, -16.355], [-2.334, 4.95, -16.245], [-0.38, 2.795, -16.219], [-4.392, -0.689, -16.082], [-3.201, 1.988, -15.217], [-0.074, 0.098, -13.742], [-7.562, -0.178, -13.776], [-3.873, 6.809, -13.761], [-5.713, -3.328, -13.75], [-5.786, 3.224, -13.612], [-1.573, 3.538, -13.375], [-3.918, -0.154, -13.231], [-7.731, 2.201, -11.545], [-5.779, 5.507, -11.522], [-1.951, -1.104, -11.443], [-1.914, 5.536, -11.494], [-7.674, -4.422, -11.455], [-3.8, 2.173, -11.463], [-5.746, -1.125, -11.408], [-3.86, 6.632, -10.63], [-0.004, 0.003, -10.608], [-7.7, -0.008, -10.614], [-5.777, 3.282, -10.603], [-5.741, -3.351, -10.585], [-1.916, 3.323, -10.563], [-3.839, -0.01, -10.493], [-1.919, 9.986, -8.255], [-3.841, 6.655, -8.269], [-7.692, -0.006, -8.26], [-5.762, 3.321, -8.252], [-5.761, -3.339, -8.239], [-1.921, 3.33, -8.222], [-3.839, 0.001, -8.172], [-1.921, 7.765, -7.473], [-7.688, 4.432, -7.469], [-3.845, 4.439, -7.465], [-7.685, -2.223, -7.465], [-3.836, -2.235, -7.459], [-5.778, 1.107, -7.457], [-1.905, 1.112, -7.45], [-7.693, -2.221, -5.104], [-1.923, 7.773, -5.104], [-5.77, 1.11, -5.104], [-7.693, 4.442, -5.104], [-1.923, 1.11, -5.104], [-3.846, 4.442, -5.104], [-3.846, -2.221, -5.104], [-5.77, -1.11, -4.318], [-7.693, 2.221, -4.318], [-3.846, 2.221, -4.318], [-5.77, 5.552, -4.318], [-7.693, -4.442, -4.318], [-1.923, 5.552, -4.318], [-1.923, -1.11, -4.318], [-5.77, -1.11, -1.963], [-7.693, 2.221, -1.963], [-3.846, 2.221, -1.963], [-5.77, 5.552, -1.963], [-7.693, -4.442, -1.963], [-1.923, 5.552, -1.963], [-1.923, -1.11, -1.963], [-3.846, 0.0, -1.178], [-5.77, 3.331, -1.178], [-1.923, 3.331, -1.178], [-3.846, 6.662, -1.178], [-5.77, -3.331, -1.178], [-7.693, 0.0, -1.178], [-1.923, 9.993, -1.178], [-3.846, 0.0, 1.178], [-5.77, 3.331, 1.178], [-1.923, 3.331, 1.178], [-3.846, 6.662, 1.178], [-5.77, -3.331, 1.178], [-7.693, 0.0, 1.178], [-1.923, 9.993, 1.178], [-1.923, 1.11, 1.963], [-3.846, 4.442, 1.963], [-7.693, -2.221, 1.963], [-1.923, 7.773, 1.963], [-3.846, -2.221, 1.963], [-5.77, 1.11, 1.963], [-7.693, 4.442, 1.963], [-1.923, 1.11, 4.318], [-3.846, 4.442, 4.318], [-7.693, -2.221, 4.318], [-1.923, 7.773, 4.318], [-3.846, -2.221, 4.318], [-5.77, 1.11, 4.318], [-7.693, 4.442, 4.318], [-7.693, -4.442, 5.104], [-1.923, 5.552, 5.104], [-5.77, -1.11, 5.104], [-7.693, 2.221, 5.104], [-1.923, -1.11, 5.104], [-3.846, 2.221, 5.104], [-5.77, 5.552, 5.104], [-1.902, 5.543, 7.446], [-7.694, 2.239, 7.46], [-1.912, -1.087, 7.464], [-5.764, -1.113, 7.468], [-5.771, 5.559, 7.453], [-7.682, -4.44, 7.463], [-3.843, 2.224, 7.468], [-3.824, 6.666, 8.165], [-7.684, 0.015, 8.216], [-3.848, 0.004, 8.257], [-5.766, 3.344, 8.239], [-9.608, 3.348, 8.271], [-1.91, 3.326, 8.245], [-5.764, -3.334, 8.263], [-3.785, 6.677, 10.489], [-7.769, 0.073, 10.566], [-3.86, -0.034, 10.62], [-9.593, 3.329, 10.642], [-5.76, 3.417, 10.598], [-1.948, 3.325, 10.604], [-5.732, -3.333, 10.625], [-5.834, 1.168, 11.331], [-1.98, 7.777, 11.508], [-3.721, -2.307, 11.434], [-3.822, 4.53, 11.436], [-1.934, 1.063, 11.454], [-7.71, -2.135, 11.314], [-7.658, 4.453, 11.543], [-3.956, 2.285, 13.317], [-7.996, 2.151, 13.795], [-7.782, -4.198, 13.324], [-5.608, -1.14, 13.261], [-3.726, 6.511, 13.906], [-8.431, -1.01, 14.242], [-1.524, -0.347, 15.289], [-6.909, 5.657, 15.416], [-2.189, 4.016, 15.719], [-5.872, 0.829, 15.8], [-6.993, -2.006, 16.468], [-9.001, 0.277, 16.7], [-5.048, 3.626, 16.613], [-4.016, -1.478, 16.693], [-7.839, 2.983, 17.401], [-7.911, -4.814, 16.883], [-3.164, 1.4, 17.258], [-4.107, 6.235, 17.557], [-5.192, -4.066, 18.761], [-1.228, -0.889, 18.741], [-6.026, 0.624, 18.914], [-1.996, 4.105, 18.958], [-8.957, 0.282, 20.008], [-5.085, 3.612, 19.882], [-7.922, -4.873, 20.184], [-4.015, -1.498, 20.203], [-7.005, -1.994, 21.187], [-3.168, 1.397, 21.002], [-7.888, 2.972, 20.944], [-4.056, 6.274, 21.066], [-5.026, -4.187, 21.92], [-1.295, -0.792, 21.922], [-5.942, 0.692, 22.124], [-2.15, 4.065, 22.254], [-5.194, 3.539, 23.296], [-8.947, 0.368, 23.152], [-4.04, -1.554, 23.437], [-7.76, -4.861, 23.385]]}}, {"contact_face": "(111)", "contact_strains_percent": [-4.1, -4.1], "area_angstrom2": 89.7, "formula": "La16Mg39Si114", "electron_barrier_eV": 0.26, "hole_barrier_eV": 0.86, "interface_energy_J_per_m2": 0.24, "k_mesh": [4, 4, 1], "largest_force_eV_per_angstrom": 0.106, "relaxation_settled": true, "thickest_mixed_layer_angstrom": 1.1, "contact_atoms": 55, "contact_atoms_over_3.6_angstrom_from_the_semiconductors": 34, "structure_from_the_learned_potential": {"lattice_angstrom": [[-1.923, 9.993, 0.0], [-7.693, -6.662, 0.0], [1.402, 6.726, 41.653]], "species": ["Mg", "Mg", "Mg", "Mg", "La", "Si", "La", "La", "Mg", "Mg", "La", "Mg", "Si", "Si", "Si", "Si", "Si", "Si", "Si", "Si", "Si", "Si", "Si", "Si", "Si", "Si", "Si", "Si", "Si", "Si", "Si", "Si", "Si", "Si", "Si", "Si", "Si", "Si", "Si", "Si", "Si", "Si", "Si", "Si", "Si", "Si", "Si", "Si", "Si", "Si", "Si", "Si", "Si", "Si", "Si", "Si", "Si", "Si", "Si", "Si", "Si", "Si", "Si", "Si", "Si", "Si", "Si", "Si", "Si", "Si", "Si", "Si", "Si", "Si", "Si", "Si", "Si", "Si", "Si", "Si", "Si", "Si", "Si", "Si", "Si", "Si", "Si", "Si", "Si", "Si", "Si", "Si", "Si", "Si", "Si", "Si", "Si", "Si", "Si", "Si", "Si", "Si", "Si", "Si", "Si", "Si", "Si", "Si", "Si", "Si", "Si", "Si", "Si", "Si", "Si", "Si", "Si", "Si", "Si", "Si", "Si", "Si", "Si", "Si", "Mg", "Mg", "La", "La", "Si", "La", "La", "Mg", "Mg", "Mg", "Mg", "Mg", "Mg", "Mg", "Mg", "Mg", "Mg", "La", "La", "La", "La", "Mg", "Mg", "Mg", "Mg", "Mg", "Mg", "Mg", "Mg", "Mg", "Mg", "Mg", "Mg", "La", "La", "La", "La", "Mg", "Mg", "Mg", "Mg", "Mg", "Mg", "Mg", "Mg"], "cartesian_positions_angstrom": [[-3.862, 0.717, -15.718], [-8.089, 2.684, -15.677], [-4.154, 5.949, -15.568], [-7.17, -2.528, -15.578], [-5.278, 3.377, -13.869], [-2.263, 4.726, -13.948], [-1.782, 1.564, -13.462], [-4.039, -2.155, -13.484], [-6.336, 0.228, -13.968], [-6.165, -4.922, -13.698], [-1.9, 7.768, -13.249], [-7.562, -2.292, -12.812], [-7.505, 2.228, -11.563], [-5.87, 5.48, -11.55], [-1.96, -1.022, -11.425], [-3.855, 2.247, -11.404], [-2.048, 5.419, -11.474], [-5.778, -0.996, -11.352], [-7.595, -4.452, -11.256], [-3.941, 6.674, -10.723], [-9.521, 3.268, -10.651], [-7.778, 0.017, -10.64], [-5.731, 3.357, -10.537], [-1.917, 3.268, -10.535], [-3.842, 0.063, -10.542], [-5.697, -3.268, -10.557], [-3.851, 6.664, -8.314], [-9.598, 3.304, -8.268], [-7.728, 0.004, -8.265], [-5.76, 3.338, -8.198], [-1.904, 3.317, -8.197], [-3.843, -0.005, -8.198], [-5.738, -3.311, -8.209], [-5.786, 1.101, -7.468], [-3.831, 4.456, -7.467], [-1.942, 7.761, -7.47], [-7.696, 4.445, -7.464], [-7.678, -2.212, -7.461], [-1.901, 1.091, -7.461], [-3.819, -2.224, -7.45], [-7.693, -2.221, -5.104], [-1.923, 7.773, -5.104], [-5.77, 1.11, -5.104], [-7.693, 4.442, -5.104], [-1.923, 1.11, -5.104], [-3.846, 4.442, -5.104], [-3.846, -2.221, -5.104], [-5.77, -1.11, -4.318], [-7.693, 2.221, -4.318], [-3.846, 2.221, -4.318], [-5.77, 5.552, -4.318], [-7.693, -4.442, -4.318], [-1.923, 5.552, -4.318], [-1.923, -1.11, -4.318], [-5.77, -1.11, -1.963], [-7.693, 2.221, -1.963], [-3.846, 2.221, -1.963], [-5.77, 5.552, -1.963], [-7.693, -4.442, -1.963], [-1.923, 5.552, -1.963], [-1.923, -1.11, -1.963], [-3.846, 0.0, -1.178], [-5.77, 3.331, -1.178], [-1.923, 3.331, -1.178], [-3.846, 6.662, -1.178], [-5.77, -3.331, -1.178], [-7.693, 0.0, -1.178], [-1.923, 9.993, -1.178], [-3.846, 0.0, 1.178], [-5.77, 3.331, 1.178], [-1.923, 3.331, 1.178], [-3.846, 6.662, 1.178], [-5.77, -3.331, 1.178], [-7.693, 0.0, 1.178], [-1.923, 9.993, 1.178], [-1.923, 1.11, 1.963], [-3.846, 4.442, 1.963], [-7.693, -2.221, 1.963], [-1.923, 7.773, 1.963], [-3.846, -2.221, 1.963], [-5.77, 1.11, 1.963], [-7.693, 4.442, 1.963], [-1.923, 1.11, 4.318], [-3.846, 4.442, 4.318], [-7.693, -2.221, 4.318], [-1.923, 7.773, 4.318], [-3.846, -2.221, 4.318], [-5.77, 1.11, 4.318], [-7.693, 4.442, 4.318], [-7.693, -4.442, 5.104], [-1.923, 5.552, 5.104], [-5.77, -1.11, 5.104], [-7.693, 2.221, 5.104], [-1.923, -1.11, 5.104], [-3.846, 2.221, 5.104], [-5.77, 5.552, 5.104], [-7.721, 2.22, 7.429], [-1.949, 5.546, 7.458], [-3.833, 2.221, 7.466], [-5.757, -1.123, 7.464], [-5.771, 5.583, 7.466], [-1.916, -1.128, 7.474], [-7.7, -4.443, 7.492], [-5.794, 3.336, 8.123], [-7.698, -0.006, 8.145], [-3.83, -0.006, 8.257], [-1.925, 3.346, 8.28], [-1.928, 9.98, 8.28], [-5.779, -3.33, 8.299], [-3.846, 6.659, 8.31], [-5.878, 3.317, 10.425], [-7.692, -0.012, 10.452], [-3.812, -0.014, 10.617], [-1.932, 3.366, 10.652], [-9.581, 3.234, 10.653], [-5.796, -3.316, 10.682], [-3.88, 6.629, 10.704], [-4.009, 4.344, 11.333], [-5.819, 1.134, 11.33], [-1.812, 1.148, 11.492], [-7.719, -2.124, 11.492], [-7.688, 4.426, 11.499], [-1.857, 7.632, 11.525], [-3.861, -2.242, 11.641], [-5.762, 3.437, 13.307], [-7.31, 0.164, 13.473], [-2.35, 5.002, 13.629], [-3.962, 0.233, 13.542], [-1.521, 2.019, 13.82], [-6.132, -3.332, 13.848], [-9.322, 3.035, 13.776], [-4.774, 7.307, 14.689], [-3.708, 2.627, 15.425], [-6.641, 1.725, 15.982], [-5.882, 4.637, 16.141], [-0.843, 2.801, 16.375], [-2.014, 7.535, 16.221], [-4.909, -0.775, 16.38], [-1.987, 0.091, 16.285], [-3.015, 4.787, 17.32], [-5.82, -3.48, 17.469], [-8.711, 3.515, 18.14], [-4.745, 7.374, 18.059], [-7.696, -0.949, 17.916], [-4.038, 1.877, 18.465], [-4.968, -0.905, 19.645], [-0.952, 2.7, 19.465], [-5.803, 4.468, 19.404], [-2.012, 7.514, 19.663], [-5.837, -3.574, 20.581], [-2.01, -0.135, 20.593], [-6.757, 1.541, 20.583], [-2.998, 4.759, 20.593], [-8.793, 3.673, 21.398], [-4.84, 7.083, 21.392], [-7.807, -1.29, 21.168], [-3.835, 2.016, 21.745], [-1.846, 7.551, 22.826], [-5.948, 4.28, 22.782], [-0.833, 2.708, 22.848], [-5.092, -0.815, 22.818], [-5.781, -3.562, 25.152], [-2.02, -0.163, 24.026], [-6.705, 1.537, 24.66], [-2.98, 4.817, 24.341], [-8.821, 3.598, 25.0], [-4.959, 7.06, 24.549], [-7.815, -1.19, 25.162], [-3.717, 2.071, 24.987]]}, "structure_relaxed_in_r2scan": {"lattice_angstrom": [[-1.923, 9.993, 0.0], [-7.693, -6.662, 0.0], [1.406, 6.737, 41.733]], "species": ["Mg", "Mg", "Mg", "Mg", "La", "Si", "La", "La", "Mg", "Mg", "La", "Mg", "Si", "Si", "Si", "Si", "Si", "Si", "Si", "Si", "Si", "Si", "Si", "Si", "Si", "Si", "Si", "Si", "Si", "Si", "Si", "Si", "Si", "Si", "Si", "Si", "Si", "Si", "Si", "Si", "Si", "Si", "Si", "Si", "Si", "Si", "Si", "Si", "Si", "Si", "Si", "Si", "Si", "Si", "Si", "Si", "Si", "Si", "Si", "Si", "Si", "Si", "Si", "Si", "Si", "Si", "Si", "Si", "Si", "Si", "Si", "Si", "Si", "Si", "Si", "Si", "Si", "Si", "Si", "Si", "Si", "Si", "Si", "Si", "Si", "Si", "Si", "Si", "Si", "Si", "Si", "Si", "Si", "Si", "Si", "Si", "Si", "Si", "Si", "Si", "Si", "Si", "Si", "Si", "Si", "Si", "Si", "Si", "Si", "Si", "Si", "Si", "Si", "Si", "Si", "Si", "Si", "Si", "Si", "Si", "Si", "Si", "Si", "Si", "Mg", "Mg", "La", "La", "Si", "La", "La", "Mg", "Mg", "Mg", "Mg", "Mg", "Mg", "Mg", "Mg", "Mg", "Mg", "La", "La", "La", "La", "Mg", "Mg", "Mg", "Mg", "Mg", "Mg", "Mg", "Mg", "Mg", "Mg", "Mg", "Mg", "La", "La", "La", "La", "Mg", "Mg", "Mg", "Mg", "Mg", "Mg", "Mg", "Mg"], "cartesian_positions_angstrom": [[-3.85, 0.694, -15.778], [-8.095, 2.682, -15.709], [-4.177, 5.957, -15.636], [-7.158, -2.508, -15.683], [-5.234, 3.364, -13.904], [-2.286, 4.776, -14.012], [-1.806, 1.596, -13.544], [-4.059, -2.104, -13.605], [-6.373, 0.269, -14.001], [-6.132, -4.902, -13.742], [-1.972, 7.768, -13.285], [-7.566, -2.291, -12.911], [-7.54, 2.216, -11.573], [-5.848, 5.528, -11.569], [-1.988, -1.02, -11.419], [-3.842, 2.23, -11.416], [-2.026, 5.444, -11.455], [-5.785, -1.013, -11.366], [-7.61, -4.47, -11.301], [-3.934, 6.676, -10.677], [-9.531, 3.263, -10.632], [-7.757, 0.024, -10.616], [-5.739, 3.362, -10.581], [-1.922, 3.277, -10.539], [-3.868, 0.067, -10.52], [-5.723, -3.293, -10.553], [-3.848, 6.661, -8.292], [-9.6, 3.297, -8.265], [-7.723, -0.001, -8.255], [-5.761, 3.336, -8.229], [-1.905, 3.319, -8.202], [-3.845, -0.004, -8.187], [-5.749, -3.322, -8.208], [-5.786, 1.107, -7.464], [-3.835, 4.447, -7.467], [-1.937, 7.758, -7.458], [-7.693, 4.436, -7.463], [-7.681, -2.215, -7.455], [-1.901, 1.092, -7.457], [-3.826, -2.229, -7.446], [-7.693, -2.221, -5.104], [-1.923, 7.773, -5.104], [-5.77, 1.11, -5.104], [-7.693, 4.442, -5.104], [-1.923, 1.11, -5.104], [-3.846, 4.442, -5.104], [-3.846, -2.221, -5.104], [-5.77, -1.11, -4.318], [-7.693, 2.221, -4.318], [-3.846, 2.221, -4.318], [-5.77, 5.552, -4.318], [-7.693, -4.442, -4.318], [-1.923, 5.552, -4.318], [-1.923, -1.11, -4.318], [-5.77, -1.11, -1.963], [-7.693, 2.221, -1.963], [-3.846, 2.221, -1.963], [-5.77, 5.552, -1.963], [-7.693, -4.442, -1.963], [-1.923, 5.552, -1.963], [-1.923, -1.11, -1.963], [-3.846, 0.0, -1.178], [-5.77, 3.331, -1.178], [-1.923, 3.331, -1.178], [-3.846, 6.662, -1.178], [-5.77, -3.331, -1.178], [-7.693, 0.0, -1.178], [-1.923, 9.993, -1.178], [-3.846, 0.0, 1.178], [-5.77, 3.331, 1.178], [-1.923, 3.331, 1.178], [-3.846, 6.662, 1.178], [-5.77, -3.331, 1.178], [-7.693, 0.0, 1.178], [-1.923, 9.993, 1.178], [-1.923, 1.11, 1.963], [-3.846, 4.442, 1.963], [-7.693, -2.221, 1.963], [-1.923, 7.773, 1.963], [-3.846, -2.221, 1.963], [-5.77, 1.11, 1.963], [-7.693, 4.442, 1.963], [-1.923, 1.11, 4.318], [-3.846, 4.442, 4.318], [-7.693, -2.221, 4.318], [-1.923, 7.773, 4.318], [-3.846, -2.221, 4.318], [-5.77, 1.11, 4.318], [-7.693, 4.442, 4.318], [-7.693, -4.442, 5.104], [-1.923, 5.552, 5.104], [-5.77, -1.11, 5.104], [-7.693, 2.221, 5.104], [-1.923, -1.11, 5.104], [-3.846, 2.221, 5.104], [-5.77, 5.552, 5.104], [-7.715, 2.219, 7.432], [-1.946, 5.551, 7.452], [-3.832, 2.219, 7.465], [-5.758, -1.124, 7.464], [-5.772, 5.579, 7.467], [-1.912, -1.128, 7.467], [-7.693, -4.444, 7.491], [-5.788, 3.333, 8.137], [-7.696, -0.008, 8.153], [-3.823, -0.011, 8.245], [-1.918, 3.345, 8.263], [-1.924, 9.977, 8.283], [-5.776, -3.331, 8.305], [-3.848, 6.664, 8.299], [-5.855, 3.307, 10.445], [-7.696, -0.019, 10.467], [-3.807, -0.045, 10.591], [-1.909, 3.35, 10.626], [-9.589, 3.222, 10.656], [-5.77, -3.316, 10.694], [-3.877, 6.633, 10.683], [-3.97, 4.35, 11.324], [-5.801, 1.104, 11.305], [-1.824, 1.144, 11.492], [-7.708, -2.127, 11.505], [-7.688, 4.416, 11.481], [-1.871, 7.62, 11.53], [-3.83, -2.258, 11.671], [-5.737, 3.481, 13.312], [-7.25, 0.152, 13.511], [-2.364, 5.013, 13.672], [-3.957, 0.218, 13.522], [-1.532, 2.007, 13.824], [-6.151, -3.382, 13.908], [-9.281, 3.076, 13.796], [-4.756, 7.302, 14.627], [-3.731, 2.605, 15.431], [-6.653, 1.741, 16.039], [-5.877, 4.632, 16.126], [-0.865, 2.819, 16.363], [-2.002, 7.569, 16.261], [-4.955, -0.75, 16.384], [-1.984, 0.103, 16.295], [-3.022, 4.795, 17.297], [-5.844, -3.453, 17.442], [-8.704, 3.577, 18.12], [-4.772, 7.351, 18.044], [-7.734, -0.982, 18.051], [-4.004, 1.879, 18.469], [-4.959, -0.886, 19.612], [-0.957, 2.706, 19.469], [-5.796, 4.467, 19.382], [-2.027, 7.562, 19.629], [-5.84, -3.54, 20.555], [-2.027, -0.137, 20.6], [-6.745, 1.541, 20.605], [-2.979, 4.791, 20.572], [-8.785, 3.667, 21.38], [-4.862, 7.072, 21.367], [-7.826, -1.268, 21.272], [-3.829, 2.045, 21.752], [-1.931, 7.591, 22.772], [-5.947, 4.283, 22.743], [-0.815, 2.66, 22.814], [-5.034, -0.794, 22.792], [-5.804, -3.557, 25.169], [-2.029, -0.154, 24.079], [-6.718, 1.532, 24.606], [-2.953, 4.811, 24.264], [-8.814, 3.615, 24.979], [-4.965, 7.026, 24.56], [-7.823, -1.176, 25.202], [-3.756, 2.087, 24.994]]}}], "notes_on_the_results": {"notes": ["the search could add or remove atoms at the chemical potentials given, as if from a reservoir, and the interface energy includes what that gained; had the two crystals been their only source, with pure elements left over, the same cells would give 0.31 J/m², or less if those elements reacted in turn"]}, "run_times": ["structure search with the learned potential PET-MAD, 2 runs (166 to 169 atoms): 690 to 777 s each on 16 vCPUs (AMD EPYC).", "r²SCAN relaxation in our DFT code, 2 runs (166 to 169 atoms): 101 to 286 s each on 16 vCPUs (AMD EPYC).", "r²SCAN single point in our DFT code (166 atoms): 1,490 s on 16 vCPUs (AMD EPYC).", "r²SCAN single point in our DFT code (169 atoms): 322 s on 16 vCPUs (Intel Xeon)."]}